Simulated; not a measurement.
{"formula": "YSc3", "space_group": "Pmmn", "property": "electric field gradients and quadrupole couplings", "method": {"name": "r²SCAN", "program": "dft", "known_error": "In our tests on 74 crystals, none a known magnet or with a U, 83 quadrupole couplings lay typically 10% from the measured ones, but small ones can be far off, and in four salts with nearly degenerate d orbitals Fe's Mössbauer splittings were mostly 1.6 to 3 times too large."}, "notes": ["The gradients are for atoms at rest. Vzz is the tensor's principal value of largest size. A coupling is the size of eQVzz/h, for the isotope's tabulated quadrupole moment Q (Stone, IAEA, INDC(NDS)-0833, 2021). A site's number counts its element's sites in the structure's order.", "The gradients are those of the magnetic state, whose order, uneven filling of the orbitals or slight distortion can give a site a gradient or an asymmetry that the structure's symmetry forbids. Where it makes a site's atoms differ, the largest is given. An NQR line leaves out the hyperfine field of that order, which would split it.", "The remaining notes are on the crystal's structure and ground state.", "r²SCAN can give a metal moments that are too large, or that the real one lacks, and can choose the wrong order."], "caution": "Some of these results are doubtful; see the notes after them.", "values": {"sites": {"Y": {"Vzz_1e21_V_per_m2": -0.52, "asymmetry": 0.9}, "Sc1": {"Vzz_1e21_V_per_m2": -0.17, "asymmetry": 0.39, "Vzz_axis": "along c", "isotope": "45Sc", "quadrupole_coupling_size_MHz": 0.899, "highest_NQR_line_MHz": 0.19}, "Sc2": {"Vzz_1e21_V_per_m2": -0.13, "asymmetry": 0.68, "Vzz_axis": "at 45° to its shortest bond (to Sc)", "isotope": "45Sc", "quadrupole_coupling_size_MHz": 0.697, "highest_NQR_line_MHz": 0.142}}}, "structure": {"origin_choice": 2, "cell": {"a": 5.459, "b": 6.76, "c": 5.867}, "sites": [["Y", "2a", 0.25, 0.25, 0.1609], ["Sc", "2b", 0.25, 0.75, 0.1815], ["Sc", "4e", 0.25, 0.0018, 0.662]], "relaxed_in": "r²SCAN", "starting_structure": "a calculated one from the Alexandria database"}, "ground_state": {"method": "r²SCAN", "program": "dft", "energy_above_hull_meV_per_atom": 26, "magnetic_order": "ferromagnetic"}, "notes_on_the_results": {"notes": ["At Y, a coarser mesh of k-points may change the gradient by up to a quarter, or by 0.04 × 10²¹ V/m² where it is small.", "Where the asymmetry is near 1, Vzz's sign and axis say little."]}, "run_times": {"this_property": ["r²SCAN single point with electric field gradients, 2 runs (8 atoms, spin-polarised): 58 s (864 k-points) and 82 s (1,800 k-points) on 16 vCPUs (Intel Xeon)."]}}